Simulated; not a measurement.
{"series": "Ions by the loss of a monomer from the dimer of MCl3, in the gas", "what_changes": "the central atom, M", "about": "These values are gathered from the members' own records, and the series may have further members that aren't given here. A pair of members is compared in the methods that have both. The methods disagree on it if two put it in opposite orders, each by more than any stated margin, and it's otherwise too close to tell if one is within that margin. Signs are counted likewise. A percentage is null where the mean size is within the margin. Agreement between methods doesn't show that they're right.", "quantities": [{"quantity": "the threshold at 0 K of dissociative ionisation, in eV", "methods_and_checks": ["A threshold is the least energy that an electron has to bring for the parts at rest, with no barrier or resonance calculated, and a negative one means that the step gives out energy. Single points in PySCF, in a triple-zeta basis with diffuse functions (quadruple zeta for CCSD(T)), on ωB97X-D3(BJ) structures, with a shared spin–orbit shift and, unless the value is vertical, zero-point energy. A member may never have been made. Each ion has the lowest form that any start reached. Other isomers weren't searched for, and may lie lower. The check that follows covers only the members that are marked as within it. On 16 measured thresholds of dissociative ionisation (of halomethanes, three hydrides and three carbonyls), ωB97M-V is off by a mean of 0.25 eV (2.1%), which passes the limit of 3% that was set beforehand, as do its trends."], "members": [{"member": "e⁻ + Al2Cl6 → AlCl3⁺ + AlCl3 + 2 e⁻", "ωB97M-V": 12.73, "PBE0-D3(BJ)": 12.6, "r²SCAN-D4": 12.48, "B2GP-PLYP-D3(BJ)": 12.77, "CCSD(T)": 12.85}, {"member": "e⁻ + [InCl3]2 → InCl3⁺ + InCl3 + 2 e⁻", "ωB97M-V": 12.32, "PBE0-D3(BJ)": 12.1, "r²SCAN-D4": 12.09, "B2GP-PLYP-D3(BJ)": 12.42}], "agreement": {"margin": 0.05, "all methods": {"on_each_member's_sign": {"agree": 2, "disagree": 0}, "on_each_pair's_order": {"agree": 1, "disagree": 0}}, "PBE0-D3(BJ) against ωB97M-V": {"on_each_member's_sign": {"agree": 2, "disagree": 0}, "on_each_pair's_order": {"agree": 1, "disagree": 0}, "mean_difference": -0.175, "mean_absolute_difference_as_percent_of_the_mean_size": 1.4, "mean_absolute_difference_in_changes_between_members_as_percent_of_their_mean_size": 22.0}, "r²SCAN-D4 against ωB97M-V": {"on_each_member's_sign": {"agree": 2, "disagree": 0}, "on_each_pair's_order": {"agree": 1, "disagree": 0}, "mean_difference": -0.24, "mean_absolute_difference_as_percent_of_the_mean_size": 1.9, "mean_absolute_difference_in_changes_between_members_as_percent_of_their_mean_size": 4.9}, "B2GP-PLYP-D3(BJ) against ωB97M-V": {"on_each_member's_sign": {"agree": 2, "disagree": 0}, "on_each_pair's_order": {"agree": 1, "disagree": 0}, "mean_difference": 0.07, "mean_absolute_difference_as_percent_of_the_mean_size": 0.6, "mean_absolute_difference_in_changes_between_members_as_percent_of_their_mean_size": 14.6}}}, {"quantity": "the threshold at 0 K of dissociative attachment, with the electron on what remains, in eV", "methods_and_checks": ["A threshold is the least energy that an electron has to bring for the parts at rest, with no barrier or resonance calculated, and a negative one means that the step gives out energy. Single points in PySCF, in a triple-zeta basis with diffuse functions (quadruple zeta for CCSD(T)), on ωB97X-D3(BJ) structures, with a shared spin–orbit shift and, unless the value is vertical, zero-point energy. A member may never have been made. Each ion has the lowest form that any start reached. Other isomers weren't searched for, and may lie lower. Thresholds of attachment aren't checked against measurements."], "members": [{"member": "e⁻ + Al2Cl6 → AlCl3⁻ + AlCl3", "ωB97M-V": 0.1, "PBE0-D3(BJ)": -0.05, "r²SCAN-D4": -0.12, "B2GP-PLYP-D3(BJ)": 0.07, "CCSD(T)": -0.01}, {"member": "e⁻ + [InCl3]2 → InCl3⁻ + InCl3", "ωB97M-V": -1.12, "PBE0-D3(BJ)": -1.17, "r²SCAN-D4": -1.21, "B2GP-PLYP-D3(BJ)": -1.0}], "agreement": {"margin": 0.05, "all methods": {"on_each_member's_sign": {"agree": 1, "disagree": 1}, "on_each_pair's_order": {"agree": 1, "disagree": 0}}, "PBE0-D3(BJ) against ωB97M-V": {"on_each_member's_sign": {"agree": 1, "disagree": 0, "too_close_to_tell": 1}, "on_each_pair's_order": {"agree": 1, "disagree": 0}, "mean_difference": -0.1, "mean_absolute_difference_as_percent_of_the_mean_size": 16.4, "mean_absolute_difference_in_changes_between_members_as_percent_of_their_mean_size": 8.2}, "r²SCAN-D4 against ωB97M-V": {"on_each_member's_sign": {"agree": 1, "disagree": 1}, "on_each_pair's_order": {"agree": 1, "disagree": 0}, "mean_difference": -0.155, "mean_absolute_difference_as_percent_of_the_mean_size": 25.4, "mean_absolute_difference_in_changes_between_members_as_percent_of_their_mean_size": 10.7}, "B2GP-PLYP-D3(BJ) against ωB97M-V": {"on_each_member's_sign": {"agree": 2, "disagree": 0}, "on_each_pair's_order": {"agree": 1, "disagree": 0}, "mean_difference": 0.045, "mean_absolute_difference_as_percent_of_the_mean_size": 12.3, "mean_absolute_difference_in_changes_between_members_as_percent_of_their_mean_size": 12.3}}}]}